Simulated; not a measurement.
{"formula": "MgAgZn2", "space_group": "Pmmn", "property": "electric field gradients and quadrupole couplings", "method": {"name": "r²SCAN", "program": "dft", "known_error": "In our tests on 74 crystals, 83 quadrupole couplings of various elements lay typically 10% from the measured ones, and within 25% four times in five, though small ones can be far off."}, "notes": ["The gradients are for atoms at rest. Vzz is the tensor's principal value of largest size. A coupling is the size of eQVzz/h, for the isotope's tabulated quadrupole moment Q (Stone, IAEA, INDC(NDS)-0833, 2021)."], "caution": "Some of these results are doubtful; see the notes after them.", "values": {"sites": {"Mg": {"Vzz_1e21_V_per_m2": 0.39, "asymmetry": 0.24, "isotope": "25Mg", "quadrupole_coupling_size_MHz": 1.86, "highest_NQR_line_MHz": 0.551}, "Ag": {"Vzz_1e21_V_per_m2": -1.37, "asymmetry": 0.08}, "Zn": {"Vzz_1e21_V_per_m2": 0.88, "asymmetry": 0.38, "Vzz_axis": "at 78° to its shortest bond (to Zn)", "isotope": "67Zn", "quadrupole_coupling_size_MHz": 2.59, "highest_NQR_line_MHz": 0.757}}}, "structure": {"origin_choice": 2, "cell": {"a": 4.536, "b": 5.694, "c": 4.96}, "sites": [["Mg", "2a", 0.25, 0.25, 0.1509], ["Ag", "2b", 0.25, 0.75, 0.1781], ["Zn", "4e", 0.25, 0.5038, 0.6546]], "relaxed_in": "r²SCAN", "starting_structure": "a calculated one from the Open Quantum Materials Database"}, "ground_state": {"method": "r²SCAN", "program": "dft", "energy_above_hull_meV_per_atom": 41, "magnetic_order": "none"}, "notes_on_the_results": {"notes": ["At Mg and Ag, a coarser mesh of k-points may change the gradient by up to a quarter, or by 0.04 × 10²¹ V/m² where it is small."]}, "run_times": {"this_property": ["r²SCAN single point with electric field gradients, 2 runs (8 atoms): 12 s (1,440 k-points) and 25 s (3,120 k-points) on 16 vCPUs (AMD EPYC)."]}}